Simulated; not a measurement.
{"formula": "Na3ErTm2S6", "space_group": "C2/m", "property": "effective masses", "method": {"name": "r²SCAN without spin–orbit coupling or phonons, as the bare bands' conductivity masses, averaged over each edge's carriers at 300 K", "program": "Our DFT code and BoltzTraP2 26.3.1", "known_error": "We have no test with 4f electrons in the core, and in our tests against HSE06 with spin–orbit coupling, r²SCAN's mean masses were 8% off for the electrons of 12 semiconductors and 13% off for the holes of nine, which were mostly too light."}, "notes": ["A carrier's mass is the harmonic mean over directions.", "The distance to the next band is the least at one k-point, among the states within 0.1 eV of the edge.", "Real 4f levels, which are left out, can lie within the gap, and then take the place of a band edge.", "Spin–orbit coupling splits a degenerate valence top, and can make the holes' density-of-states mass lighter.", "Coordinates of k are in the reciprocal axes of the conventional cell.", "The remaining notes are on the crystal's structure and ground state.", "Er and Tm are calculated as trivalent, with their 4f electrons held in the core, so those moments and levels are left out. Their PAW files are pslibrary's, regenerated with an added f projector that was set by agreement with VASP.", "Tm's empty 4f level may really lie below the conduction band, and narrow the gap.", "The gap in r²SCAN is usually too narrow, unless a real 4f level lies inside it."], "caution": "Some of these results are doubtful; see the notes after them.", "structure": {"cell": {"a": 6.787, "b": 11.756, "c": 6.982, "beta": 108.91}, "sites": [["Na", "2a", 0, 0, 0], ["Na", "4g", 0, 0.3334, 0], ["Er", "2d", 0, 0.5, 0.5], ["Tm", "4h", 0, 0.1667, 0.5], ["S", "4i", 0.2407, 0, 0.7257], ["S", "8j", 0.2424, 0.3328, 0.7256]], "relaxed_in": "r²SCAN", "starting_structure": "a calculated one from the Alexandria database"}, "values": {"electron_mass_mₑ": 0.54, "electron_masses_by_direction_mₑ": {"along a": 0.48, "along b": 0.48, "normal to the ab plane": 0.73}, "electron_density_of_states_mass_mₑ": 1.4, "effective_density_of_conduction_states_at_300_K_per_cm3": 4.1e+19, "conduction_bottom_at": "zone-boundary point k = (0.5, 0.5, −0.5)", "distance_to_the_next_conduction_band_eV": 0.52, "hole_mass_mₑ": 0.92, "hole_masses_by_direction_mₑ": {"along b": 0.67, "along a": 0.67, "normal to the ab plane": 3.7}, "hole_density_of_states_mass_mₑ": 1.9, "effective_density_of_valence_states_at_300_K_per_cm3": 6.3e+19, "valence_top_at": "Γ", "distance_to_the_next_valence_band_eV": 0.0}, "ground_state": {"method": "r²SCAN", "program": "our DFT code", "energy_above_hull_meV_per_atom": 0, "magnetic_order_without_4f_moments": "none"}, "notes_on_the_results": {"notes": ["Two bands meet at the valence top, to within 5 meV.", "HSE06 puts the conduction bottom at zone-boundary point k = (0, 1, 0), so the electrons' masses may differ from these."]}, "run_times": {"this_property": ["Our DFT code, r²SCAN single point with band energies, 5 runs (12 atoms, 32 k-points): from 6 s (bands at 68 k-points) to 17 s (bands at 320 k-points) on 16 vCPUs, summing to 58 s.", "BoltzTraP2, band interpolation and Boltzmann transport (12 atoms, 6 bands, 576 irreducible k-points): 6 s on 4 vCPUs (Intel Xeon).", "Together these used 16 vCPU-minutes."]}}